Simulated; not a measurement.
{"formula": "La3Pd2Ga2", "space_group": "Pbcm", "property": "relaxed structure and formation energy", "method": {"name": "r²SCAN", "program": "dft", "known_error": "On alloys and other crystals with few anions or none in our tests, it missed measured formation enthalpies by 0.05 eV per atom and volumes by 1.5% on average. Its competing phases and elements may have used any of our builds. Put on one zero, their energies agreed within 0.13 meV per atom in nine of ten, but about one magnetic run in fifty ended in another state."}, "notes": ["A learned potential took the relaxation's first steps, and DFT finished it. No distortion of lower symmetry was looked for, except any that an order of spins or orbitals brings, so the crystal may be unstable against one.", "The hull is built from a list of measured and predicted phases of these elements, in the same method. Most of those were relaxed by a learned potential and then loosely by DFT, which in a few left the potential's cell as it was.", "In our tests the cohesive energies of 22 transition metals missed by 0.4 eV per atom on average, and a compound carries its elements' errors in proportion.", "The states at the Fermi level are averaged over about 0.1 eV.", "A label such as La1 counts that element's sites, in the structure's order.", "The formation energy is relative to double hcp La, fcc Pd (ferromagnetic in r²SCAN, unlike the real metal; the moments lower that metal by about 10 meV per Pd atom) and α-Ga.", "Our list of phases has no other structure of this formula, so none was compared."], "values": {"formation_energy_eV_per_atom": -0.814, "energy_above_hull_meV_per_atom": 19, "cohesive_energy_eV_per_atom": 4.48, "band_gap_eV": 0.0, "states_at_fermi_level_per_eV_per_atom": 0.58, "unenhanced_sommerfeld_coefficient_mJ_per_K2_per_mol_of_atoms": 1.38, "density_g_per_cm3": 7.56, "volume_Å3_per_atom": 24.12, "magnetic_order": "none", "dimensions_of_bonding": 3, "is_polar": false, "nearest_neighbours_Å": {"Pd–Ga": 2.62, "La–Pd": 2.98, "La–Ga": 3.15}, "neighbours": {"La1": "5 Ga at 3.15 to 3.44 Å, 4 Pd (2 at 3.24 and 2 at 3.26 Å) and 6 La (2 at 3.72, 2 at 3.80 and 2 at 3.87 Å)", "La2": "4 Pd at 2.98 to 3.33 Å, 5 Ga at 3.19 to 3.49 Å and 5 La at 3.64 to 3.87 Å", "Pd": "3 Ga (1 at 2.62, 1 at 2.71 and 1 at 2.76 Å), 1 Pd at 2.93 Å and 6 La at 2.98 to 3.33 Å", "Ga1": "4 Pd (2 at 2.71 and 2 at 2.76 Å) and 8 La (2 at 3.36, 2 at 3.44 and 4 at 3.49 Å) [distorted icosahedron]", "Ga2": "2 Pd at 2.62 Å (113° apart) and 7 La at 3.15 to 3.28 Å"}, "lowest_mixture_of_other_formulas": [{"formula": "LaPd", "space_group": "Cmcm", "share_of_atoms": 0.571, "formation_energy_eV_per_atom": -0.844, "structure_is_from": "the Materials Project"}, {"formula": "LaGa2", "space_group": "P6/mmm", "share_of_atoms": 0.429, "formation_energy_eV_per_atom": -0.819, "structure_is_from": "the Materials Project"}], "energy_above_that_mixture_meV_per_atom": 19}, "structure": {"cell": {"a": 5.808, "b": 8.46, "c": 13.743}, "sites": [["La", "4d", 0.1559, 0.246, 0.25], ["La", "8e", 0.3532, 0.6063, 0.0984], ["Pd", "8e", 0.1149, 0.5389, 0.5917], ["Ga", "4c", 0.1598, 0.25, 0], ["Ga", "4d", 0.3436, 0.8918, 0.25]], "relaxed_in": "r²SCAN", "before_relaxation": {"source": "a calculated one from the Alexandria database", "space_group": "Pbcm", "cell": {"a": 5.859, "b": 8.439, "c": 13.785}, "sites": [["La", "4d", 0.1497, 0.2456, 0.25], ["La", "8e", 0.3545, 0.6056, 0.0992], ["Pd", "8e", 0.1192, 0.5382, 0.5918], ["Ga", "4c", 0.1598, 0.25, 0], ["Ga", "4d", 0.3505, 0.8908, 0.25]]}}, "notes_on_the_results": {"notes": ["The relaxed crystal is itself among the listed phases, one built by analogy with a form of La₃Ni₂Ga₂.", "No lower state came from starting with parallel or opposed spins."]}, "run_times": {"relaxation_and_ground_state": ["The learned potential PET-MAD, first guess at the structure, which DFT may not use (28 atoms): 9 s on 4 vCPUs (AMD EPYC).", "r²SCAN single point (28 atoms, 18 k-points, spin-polarised): 1.8 min on 4 vCPUs (Intel Xeon).", "r²SCAN single point, 12 runs: from 13 s (28 atoms, 48 k-points, light settings) to 2.1 min (56 atoms, 24 k-points, spin-polarised, light settings) on 16 vCPUs, summing to 8.8 min.", "r²SCAN relaxation (28 atoms, 60 k-points, 6 steps): 41 s on 16 vCPUs (Intel Xeon).", "r²SCAN single point with band energies (28 atoms, 105 k-points, bands at 100 k-points): 40 s on 16 vCPUs (AMD EPYC).", "Together these used 2.8 vCPU-hours."]}}